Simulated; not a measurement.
{"formula": "TiMnFeSb", "space_group": "F-43m", "property": "optical response and colour of a metal", "method": {"name": "r²SCAN", "program": "dft", "known_error": "In our tests on 21 metals, its reflectance near 633 nm missed the measured one by 4 percentage points in the median, but by 19 to 28 in copper, TiN and AuAl₂, and in an earlier test by 38 in VN."}, "notes": ["The spectrum is that of independent particles, without local fields or spin–orbit coupling. The free electrons' damping isn't calculated, but taken as 0.1 eV. The transitions between bands are smeared by 0.1 eV, and their lifetimes, which would smooth peaks and dips, are left out.", "A reflectance is a flat surface's at normal incidence, and the colour is that of its mirror reflection in daylight. They and ε are means over polarisations. The film is free-standing and has that mean ε, and the sunlight is AM1.5G. The sphere is far smaller than the wavelength, and a value for a range is a mean over photon energy.", "These are the figures of the magnetic order that is given, and can change much with that order. The plasma energy and colour can be far off if the moments are false.", "The lowest plasmon is taken as the first energy at which ε₁ rises through zero with an ε₂ under 2, or under 5 if that zero is sharp. The strongest peak of energy loss can lie far higher. Over 8 eV ε₁ often grazes zero, so the plasmon can be many eV wide, and another zero could have counted. Its energy hasn't been tested against measurement.", "The remaining notes are on the crystal's structure and ground state.", "r²SCAN puts the magnetic metals Cr, Fe and Co too low in energy beside many of their compounds, so one that has been made can seem unstable, most of all where that element is among its competing phases.", "r²SCAN can give a metal moments that are too large, or that the real one lacks, and can choose the wrong order."], "structure": {"cell": {"a": 6.253}, "sites": [["Ti", "4a", 0, 0, 0], ["Mn", "4c", 0.25, 0.25, 0.25], ["Fe", "4d", 0.75, 0.75, 0.75], ["Sb", "4b", 0.5, 0.5, 0.5]], "relaxed_in": "r²SCAN", "starting_structure": "a calculated one from the Open Quantum Materials Database"}, "values": {"unscreened_plasma_energy_of_free_electrons_eV": 3.25, "lowest_plasmon_eV": 18.52, "interband_onset_eV": null, "reflectance_percent": {"450 nm": 53, "550 nm": 56, "633 nm": 59, "650 nm": 59}, "permittivity_at_633_nm": {"ε1": 4.0, "ε2": 32}, "interband_ε2": {"0.5 eV": 46, "0.75 eV": 21, "1 eV": 18, "1.25 eV": 20, "1.5 eV": 23, "2 eV": 31, "3 eV": 12, "5 eV": 10}, "colour_CIELAB": {"L*": 80, "a*": 2, "b*": 5, "C*": 5}, "sunlight_absorbed_by_an_opaque_piece_percent": 46, "daylight_through_a_10_nm_film_percent": 19, "absorption_of_a_small_sphere_in_water_um2_per_um3": {"400 to 700 nm": 14, "700 to 1350 nm": 4.0}, "mean_interband_ε2_from_800_to_2500_nm": 23}, "ground_state": {"method": "r²SCAN", "program": "dft", "energy_above_hull_meV_per_atom": 170, "magnetic_order": "ferrimagnetic"}, "notes_on_the_results": {"notes": ["The mean ε₁ first rises through zero at 0.83 eV, but with an ε₂ of 19 that is too damped to count as a plasmon. The lowest zero that is sharp, or has little loss, is the plasmon at 18.52 eV.", "Up to 8 eV, the mean ε₂ of the transitions between bands has local peaks of 33 at 1.9 eV and 13 at 4.6 eV. It is already over 1 at 0.3 eV, the lowest energy that is looked at, so no onset is given. A clear window, in which it stays under 1 just above the plasmon, is looked for only where the plasmon lies under 5 eV.", "Between 0.5 and 5 eV, a small sphere of it in water absorbs with its most prominent peak at 4.16 eV, where its cross-section for each volume is 38 μm² per μm³ and ε is 1.1 + 9.6i. By 5 eV that cross-section has risen further, to 48. The sphere's plasmon needs ε₁ near −3.5 and a small ε₂."]}, "run_times": {"this_property": ["r²SCAN single point with independent-particle optics (4 atoms, 15×15×15 k-mesh, 35 empty bands, spin-polarised): 6.5 min on 4 vCPUs (AMD EPYC)."]}}